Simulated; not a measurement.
{"formula": "YPd2Sn", "space_group": "Fm-3m", "property": "phonon spectrum", "method": {"name": "harmonic phonons by finite displacements in r²SCAN", "program": "The DFT code for the forces and phonopy 4.13 for the interpolation, with our own scripts for the force constants and sums", "known_error": "In our tests on crystals that r²SCAN makes metals without moments, the entropy at 298 K was typically 2% from the measured one and at worst 13% too low (13 crystals), the highest optical frequency at Γ, without any longitudinal shift, typically 4% and at worst 14% (14), and the zone's boundary wasn't tested."}, "notes": ["The force constants are from frozen waves at 6 distinct wavevectors, on a superlattice that is at least 13 Å across.", "The electrons are smeared by 0.15 eV, which weakens any anomaly that comes from the Fermi surface.", "The sums over the modes are given whether or not the crystal survives to each temperature, and leave out anharmonicity, thermal expansion and the electrons' part.", "The k-points can move a metal's low modes far: in our tests a denser mesh raised one by half in one metal, and made a large imaginary one real in another.", "An instability that the Fermi surface causes between the calculated wavevectors could be missed, as could a weak one to a uniform strain.", "The Debye temperature is that of a Debye spectrum with the same mean frequency, and can lie far from the usual one, which rests on the sound waves.", "The dispersion's lines are in the reciprocal axes of the conventional cell, and run from Γ up to the wave that doubles the primitive cell. A point with * is interpolated, which is least sure for the lowest branches, and can make a real mode imaginary.", "The values leave out spin–orbit coupling.", "The remaining notes are on the crystal's structure and ground state.", "A real form can lie above another if it is made at high pressure or temperature. DFT can also misrank two forms, as r²SCAN puts rutile above anatase, and hcp Co above bcc."], "caution": "The crystal's structure or ground state is in some doubt; see the notes after the results.", "structure": {"cell": {"a": 6.752}, "sites": [["Y", "4a", 0, 0, 0], ["Pd", "8c", 0.25, 0.25, 0.25], ["Sn", "4b", 0.5, 0.5, 0.5]], "relaxed_in": "r²SCAN", "starting_structure": "a measured one from the Crystallography Open Database"}, "values": {"has_imaginary_modes": false, "highest_frequency_cm-1": 185, "optical_frequencies_at_gamma_cm-1": [54, 54, 54, 118, 118, 118, 171, 171, 171], "frequencies_at_zone_boundary_cm-1": {"X": [32, 32, 64, 85, 85, 86, 91, 103, 103, 172, 172, 185], "L": [44, 44, 64, 64, 72, 80, 121, 121, 126, 163, 163, 173]}, "dispersion_cm-1": {"(ζ, 0, 0)": {"ζ = 0": [0, 0, 0, 54, 54, 54, 118, 118, 118, 171, 171, 171], "ζ = 1/4*": [11, 11, 47, 58, 58, 61, 116, 116, 119, 168, 171, 171], "ζ = 1/2": [22, 22, 67, 67, 69, 77, 112, 112, 116, 167, 171, 171], "ζ = 3/4*": [29, 29, 68, 79, 79, 85, 101, 106, 106, 172, 172, 178], "ζ = 1": [32, 32, 64, 85, 85, 86, 91, 103, 103, 172, 172, 185]}, "(ζ, ζ, 0)": {"ζ = 0": [0, 0, 0, 54, 54, 54, 118, 118, 118, 171, 171, 171], "ζ = 1/4*": [24, 25, 45, 61, 63, 73, 114, 118, 118, 167, 169, 171], "ζ = 1/2": [32, 49, 51, 73, 74, 89, 103, 120, 124, 163, 170, 175], "ζ = 3/4*": [32, 46, 71, 76, 76, 82, 95, 110, 119, 169, 174, 183], "ζ = 1": [32, 32, 64, 85, 85, 86, 91, 103, 103, 172, 172, 185]}, "(ζ, ζ, ζ)": {"ζ = 0": [0, 0, 0, 54, 54, 54, 118, 118, 118, 171, 171, 171], "ζ = 1/8*": [15, 15, 35, 58, 58, 60, 117, 118, 118, 170, 170, 170], "ζ = 1/4*": [29, 29, 49, 63, 63, 83, 116, 118, 118, 167, 167, 170], "ζ = 3/8*": [40, 40, 60, 64, 64, 89, 120, 120, 121, 164, 164, 171], "ζ = 1/2": [44, 44, 64, 64, 72, 80, 121, 121, 126, 163, 163, 173]}}, "density_of_states": {"bin_width_cm-1": 10, "percent_of_modes": [0, 1, 2, 8, 5, 4, 10, 12, 7, 2, 6, 11, 5, 0, 0, 0, 10, 13, 2]}, "mean_frequency_cm-1": 101, "mean_frequency_by_element_cm-1": {"Y": 149, "Pd": 72, "Sn": 112}, "debye_temperature_of_the_mean_frequency_K": 194, "widest_gap_cm-1": 34, "branch_groups": [{"branches": 9, "range_cm-1": [0, 129], "kinetic_energy_percent": {"Pd": 63, "Sn": 30}}, {"branches": 3, "range_cm-1": [163, 185], "kinetic_energy_percent": {"Y": 78, "Sn": 11, "Pd": 11}}], "zero_point_energy_meV_per_atom": 18.8, "vibrational_free_energy_meV_per_atom": {"50 K": 17, "100 K": 9, "200 K": -22, "298 K": -65, "600 K": -240, "1000 K": -533}, "vibrational_entropy_J_per_K_mol_atoms": {"50 K": 9.4, "100 K": 21.4, "200 K": 36.9, "298 K": 46.5, "600 K": 63.7, "1000 K": 76.4}, "isochoric_heat_capacity_J_per_K_mol_atoms": {"50 K": 13.5, "100 K": 20.5, "200 K": 23.7, "298 K": 24.4, "600 K": 24.8, "1000 K": 24.9}, "isochoric_specific_heat_at_298_K_J_per_g_K": 0.232, "mean_on_site_force_constant_N_per_m": {"Y": 127, "Pd": 39, "Sn": 94}, "rms_displacement_along_one_axis_at_298_K_Å": {"Y": 0.114, "Pd": 0.162, "Sn": 0.099}, "rms_displacement_along_one_axis_at_0_K_Å": {"Y": 0.041, "Pd": 0.052, "Sn": 0.038}}, "measured": ["Measured: Debye temperature 210 K (cubic L21 Heusler, ceramic, calorimetric, relaxation calorimetry).", "Measured: Debye temperature 165 K (calorimetric, specific heat)."], "ground_state": {"method": "r²SCAN", "program": "dft", "energy_above_hull_meV_per_atom": 27, "magnetic_order": "none"}, "notes_on_the_results": {"notes": ["The zone's boundary is listed only where a wave doubles the cell. The softest mode there has 84% of its kinetic energy on Pd and 14% on Y, and moves the atoms mostly across the wavevector. Pd moves furthest.", "The remaining notes are on the crystal's structure and ground state.", "The crystal lies 27 meV per atom above another structure of this formula, one built by analogy with a form of YPt₂Sn, in space group P6_3/mmc."]}, "run_times": {"this_property": ["r²SCAN single point (4 atoms, 12×12×12 k-mesh): 9 s on 4 vCPUs (AMD EPYC).", "r²SCAN single point, 11 runs: from 19 s (4 atoms, 12×12×12 k-mesh) to 75 s (16 atoms, 432 k-points) on 16 vCPUs (AMD EPYC), summing to 8.7 min.", "phonopy, phonon spectrum and thermal properties from given force constants (4 atoms): 3 s on 4 vCPUs (Intel Xeon).", "phonopy, phonon density of states from given force constants (4 atoms): 3 s on 4 vCPUs (Intel Xeon).", "phonopy, phonon dispersion from given force constants (4 atoms): 3 s on 4 vCPUs (Intel Xeon).", "Together these used 2.3 vCPU-hours."]}}